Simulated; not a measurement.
{"material": "amorphous Ca₀.₆Ta₀.₄O₁.₆ on GaN", "family": "amorphous insulators on GaN and silicon carbide", "design": {"channel": "GaN", "host": "Ca", "guest": "Ta", "share": 0.4, "nitrogen": 0}, "what": "one cell of amorphous Ca₀.₆Ta₀.₄O₁.₆", "formula": "Ca24Ta16O64", "method": "Quenched from the melt with the learned potential PET-MAD, which also gave the vibrations, and relaxed with its cell in r²SCAN (our DFT code). The gap with vibrations is from one snapshot, so its difference from the gap at rest is noisy. A gap is at Γ. It passes over one filled level for every 20 anions, and up to as many empty ones that are spread over fewer than ten atoms. The optical permittivity is from r²SCAN in VASP.", "check_against_measurements": {"summary": "Barriers for holes were compared with 18 photoemission values from three groups, mostly of simple oxides on GaN. A change of insulator within one group's values was 0.63 eV off, against 1.03 eV for predicting no change, but among the metal oxides alone it was hardly better than predicting no change. Barriers for electrons failed the same check (1.6 eV off, no better than no change), and oxynitrides, the interface's own dipole and the other properties are unchecked.", "properties": {"barrier for holes": {"bar": "missed, with an error in a change of 0.63 eV, where 0.5 was allowed and predicting no change gives 1.03", "least_change_taken_as_resolved": "0.65 eV"}}, "failed": {"barrier for electrons": "an error in a change of 1.63 eV, against a bar of 0.50 and 1.60 for predicting no change"}}, "known_limit": "Against 12 measured cases on GaN and SiC, ten of this method's conduction edges were within about 0.8 eV, as often high as low. MgO's was about 3 eV too low, and that of an oxide of Al and Ti 1.5 eV too high. So a change in the barrier for electrons between insulators was no better than predicting none.", "caveats": ["By our own rule, a cell is partly crystallised if its cations' strongest Bragg peak is over half a perfect crystal's. Glassy ones have 0.15 to 0.4 of it, and some lie between.", "The hybrid's gaps of these glasses can miss those of real films by about 2 eV either way. Silica's is 9.9 eV against a measured 8.9 (Afanas'ev and Stesmans, 2000), and MgO's barriers on GaN are 2.3 eV for holes and 0.1 for electrons, against a measured 1.2 and 2.8 (Supardan and colleagues, 2019)."], "quench_ps": 13.8, "partly_crystallised": false, "density_g_cm3": 4.946, "optical_permittivity_zz": 3.257, "gap_ev": {"r2scan": 4.131, "hse06": 5.135, "dielectric_dependent_pbe0": 6.392, "dielectric_dependent_pbe0_with_vibrations": 5.94}, "cations": {"Ca": {"anions_around": 5.917, "median_bond_angstrom": 2.374}, "Ta": {"anions_around": 5.312, "median_bond_angstrom": 1.937}}, "largest_force_left_ev_angstrom": 0.184, "structure_from_learned_potential": {"lattice_angstrom": [[11.993, 0.0, 0.0], [0.0, 11.993, 0.0], [0.0, 0.0, 11.993]], "sites_fractional": [["O", 0.0217, 0.5456, 0.2046], ["O", 0.6878, 0.2714, 0.669], ["O", 0.1696, 0.5094, 0.5272], ["O", 0.8525, 0.7135, 0.2512], ["O", 0.1181, 0.8344, 0.7019], ["O", 0.3146, 0.7277, 0.8018], ["Ta", 0.8294, 0.1197, 0.3566], ["Ta", 0.7715, 0.8593, 0.5749], ["Ca", 0.7036, 0.1732, 0.8401], ["O", 0.1859, 0.1918, 0.0142], ["Ca", 0.8364, 0.0928, 0.089], ["O", 0.0714, 0.637, 0.791], ["O", 0.0913, 0.7811, 0.2352], ["Ta", 0.5247, 0.483, 0.8334], ["Ta", 0.0828, 0.8465, 0.0931], ["O", 0.9993, 0.3653, 0.4018], ["Ca", 0.982, 0.9539, 0.8008], ["Ta", 0.1287, 0.5909, 0.0915], ["O", 0.5251, 0.8744, 0.8608], ["O", 0.4971, 0.0726, 0.403], ["Ca", 0.4815, 0.2665, 0.7178], ["Ca", 0.3257, 0.9652, 0.2581], ["Ca", 0.6154, 0.1376, 0.5463], ["O", 0.9679, 0.0691, 0.4031], ["O", 0.9971, 0.6958, 0.0528], ["O", 0.1961, 0.1021, 0.5898], ["Ca", 0.1358, 0.6335, 0.356], ["O", 0.8834, 0.5012, 0.0105], ["O", 0.6189, 0.556, 0.3206], ["O", 0.1039, 0.8787, 0.9206], ["Ca", 0.3471, 0.4472, 0.5382], ["O", 0.7199, 0.6449, 0.086], ["O", 0.0825, 0.1109, 0.8013], ["O", 0.4118, 0.806, 0.5744], ["Ta", 0.1638, 0.2075, 0.6992], ["O", 0.3659, 0.101, 0.1355], ["Ca", 0.3973, 0.6653, 0.9756], ["O", 0.9649, 0.9404, 0.1199], ["O", 0.3683, 0.5986, 0.4174], ["Ca", 0.2542, 0.3539, 0.9283], ["O", 0.55, 0.6319, 0.8692], ["O", 0.5829, 0.3408, 0.8797], ["O", 0.9255, 0.448, 0.6591], ["Ta", 0.0285, 0.4463, 0.5279], ["Ca", 0.5179, 0.2327, 0.0769], ["Ca", 0.6069, 0.9388, 0.3527], ["Ca", 0.2559, 0.9223, 0.6086], ["O", 0.8641, 0.8526, 0.6994], ["O", 0.238, 0.5779, 0.1994], ["O", 0.4608, 0.2583, 0.5334], ["Ta", 0.8717, 0.6034, 0.1363], ["O", 0.3177, 0.3467, 0.3854], ["Ca", 0.975, 0.3554, 0.2049], ["Ta", 0.6129, 0.5627, 0.1663], ["O", 0.7403, 0.4545, 0.5106], ["O", 0.118, 0.2419, 0.2342], ["O", 0.2971, 0.2629, 0.7528], ["O", 0.7281, 0.9908, 0.5009], ["O", 0.6926, 0.1849, 0.0242], ["O", 0.6101, 0.4142, 0.1219], ["O", 0.3931, 0.4818, 0.9175], ["O", 0.4642, 0.4607, 0.6921], ["Ca", 0.511, 0.7428, 0.7258], ["Ca", 0.7983, 0.6075, 0.3989], ["O", 0.4707, 0.611, 0.1388], ["O", 0.5163, 0.2807, 0.2852], ["O", 0.8126, 0.4859, 0.2303], ["Ta", 0.1671, 0.7516, 0.8332], ["O", 0.2045, 0.7085, 0.0008], ["Ca", 0.1205, 0.1993, 0.4171], ["Ta", 0.7645, 0.4067, 0.6542], ["O", 0.948, 0.2521, 0.0341], ["Ta", 0.2501, 0.2094, 0.1563], ["O", 0.2361, 0.8088, 0.4251], ["O", 0.6485, 0.7738, 0.5921], ["O", 0.1289, 0.4751, 0.9939], ["O", 0.8774, 0.0863, 0.8847], ["Ta", 0.4168, 0.2172, 0.3862], ["O", 0.2843, 0.1347, 0.332], ["O", 0.5646, 0.0829, 0.72], ["Ca", 0.6904, 0.3637, 0.3309], ["O", 0.8621, 0.7864, 0.475], ["Ta", 0.4678, 0.0085, 0.8187], ["O", 0.2119, 0.9326, 0.1117], ["O", 0.4495, 0.1125, 0.9285], ["O", 0.0973, 0.3018, 0.593], ["O", 0.3211, 0.9842, 0.7749], ["O", 0.7416, 0.2156, 0.4404], ["Ca", 0.2467, 0.0313, 0.9552], ["Ca", 0.9898, 0.7114, 0.6299], ["Ta", 0.3791, 0.7525, 0.4333], ["Ca", 0.3794, 0.4694, 0.2527], ["O", 0.6936, 0.5001, 0.75], ["Ca", 0.9273, 0.8719, 0.3025], ["O", 0.3321, 0.3354, 0.1195], ["O", 0.769, 0.9998, 0.2721], ["O", 0.8455, 0.2189, 0.2407], ["O", 0.0839, 0.3177, 0.8226], ["Ta", 0.9694, 0.2195, 0.8873], ["Ca", 0.9841, 0.4819, 0.8546], ["O", 0.976, 0.5909, 0.4799], ["Ca", 0.7522, 0.3653, 0.0027], ["O", 0.8532, 0.3096, 0.8315], ["O", 0.4562, 0.8318, 0.3225]]}, "structure_after_r2scan": {"lattice_angstrom": [[11.647, -0.625, -0.076], [-0.625, 11.987, 0.142], [-0.076, 0.142, 11.774]], "sites_fractional": [["O", 0.0383, 0.5409, 0.1884], ["O", 0.6798, 0.2366, 0.6835], ["O", 0.1712, 0.531, 0.4619], ["O", 0.9067, 0.6891, 0.2751], ["O", 0.1116, 0.8735, 0.7177], ["O", 0.3605, 0.7544, 0.7743], ["Ta", 0.8064, 0.1034, 0.3755], ["Ta", 0.7422, 0.8366, 0.5862], ["Ca", 0.6965, 0.1336, 0.851], ["O", 0.1446, 0.2002, 0.9933], ["Ca", 0.8195, 0.0977, 0.105], ["O", 0.1132, 0.6668, 0.7752], ["O", 0.1262, 0.8395, 0.2449], ["Ta", 0.5244, 0.4702, 0.8698], ["Ta", 0.0755, 0.8838, 0.0996], ["O", 0.9781, 0.3605, 0.4131], ["Ca", 0.9685, 0.9446, 0.8214], ["Ta", 0.1576, 0.6124, 0.0781], ["O", 0.5996, 0.8523, 0.6894], ["O", 0.4735, 0.0657, 0.3595], ["Ca", 0.4795, 0.2555, 0.718], ["Ca", 0.3121, 0.9758, 0.2485], ["Ca", 0.5818, 0.0865, 0.5605], ["O", 0.954, 0.0735, 0.4148], ["O", 0.0321, 0.7171, 0.0655], ["O", 0.1765, 0.1405, 0.5773], ["Ca", 0.0961, 0.6634, 0.3428], ["O", 0.8996, 0.5377, 0.9846], ["O", 0.6345, 0.5258, 0.3148], ["O", 0.1245, 0.8934, 0.9368], ["Ca", 0.3257, 0.4594, 0.5417], ["O", 0.747, 0.6717, 0.1082], ["O", 0.055, 0.1197, 0.7811], ["O", 0.4048, 0.901, 0.5765], ["Ta", 0.1556, 0.23, 0.7026], ["O", 0.3604, 0.1138, 0.0934], ["Ca", 0.4473, 0.6954, 0.9703], ["O", 0.9334, 0.9273, 0.1187], ["O", 0.3962, 0.6468, 0.5311], ["Ca", 0.2636, 0.3642, 0.9308], ["O", 0.5808, 0.624, 0.8596], ["O", 0.506, 0.3068, 0.8947], ["O", 0.9395, 0.4319, 0.6644], ["Ta", 0.0338, 0.4583, 0.5229], ["Ca", 0.5163, 0.2469, 0.0795], ["Ca", 0.5768, 0.9247, 0.3349], ["Ca", 0.2354, 0.9765, 0.6131], ["O", 0.8508, 0.8474, 0.7037], ["O", 0.259, 0.6077, 0.1968], ["O", 0.4553, 0.2172, 0.5295], ["Ta", 0.8946, 0.6053, 0.1302], ["O", 0.332, 0.35, 0.389], ["Ca", 0.9661, 0.3564, 0.2117], ["Ta", 0.636, 0.5573, 0.1586], ["O", 0.7376, 0.4352, 0.5408], ["O", 0.0989, 0.2395, 0.2242], ["O", 0.2914, 0.2236, 0.7821], ["O", 0.6995, 0.9613, 0.4908], ["O", 0.6846, 0.1888, 0.0232], ["O", 0.6062, 0.4449, 0.0473], ["O", 0.3949, 0.5075, 0.9435], ["O", 0.46, 0.4576, 0.7175], ["Ca", 0.5264, 0.6539, 0.6797], ["Ca", 0.7845, 0.6133, 0.435], ["O", 0.5001, 0.6199, 0.145], ["O", 0.528, 0.2921, 0.2795], ["O", 0.807, 0.4693, 0.1877], ["Ta", 0.208, 0.7918, 0.8257], ["O", 0.2462, 0.727, 0.9797], ["Ca", 0.1152, 0.2143, 0.4109], ["Ta", 0.7715, 0.3744, 0.6827], ["O", 0.9342, 0.2732, 0.0414], ["Ta", 0.2208, 0.1931, 0.143], ["O", 0.1877, 0.7944, 0.4934], ["O", 0.6701, 0.6944, 0.5566], ["O", 0.1483, 0.494, 0.9837], ["O", 0.8809, 0.0797, 0.9165], ["Ta", 0.4172, 0.2175, 0.375], ["O", 0.2702, 0.142, 0.31], ["O", 0.5229, 0.0617, 0.7502], ["Ca", 0.7081, 0.3506, 0.3583], ["O", 0.8615, 0.8045, 0.4834], ["Ta", 0.474, 0.9068, 0.774], ["O", 0.1645, 0.0228, 0.121], ["O", 0.5147, 0.8821, 0.9196], ["O", 0.1487, 0.3586, 0.5992], ["O", 0.3113, 0.9486, 0.7941], ["O", 0.7174, 0.1892, 0.461], ["Ca", 0.2591, 0.0618, 0.9282], ["Ca", 0.0065, 0.7497, 0.6125], ["Ta", 0.3456, 0.782, 0.486], ["Ca", 0.3734, 0.4717, 0.2353], ["O", 0.7003, 0.4461, 0.7949], ["Ca", 0.9127, 0.8749, 0.312], ["O", 0.3173, 0.3276, 0.1189], ["O", 0.7535, 0.989, 0.27], ["O", 0.8253, 0.2149, 0.2626], ["O", 0.0908, 0.3305, 0.8188], ["Ta", 0.9793, 0.2188, 0.9049], ["Ca", 0.0146, 0.5022, 0.8395], ["O", 0.9691, 0.5958, 0.4977], ["Ca", 0.7717, 0.3711, 0.9878], ["O", 0.8582, 0.2902, 0.8279], ["O", 0.3985, 0.8261, 0.3425]]}, "run_times": ["r²SCAN and HSE06 on the channel's crystal in our DFT code (4 atoms): 11 s on 16 vCPUs (Intel Xeon).", "melt, quench and vibrations of the glass with PET-MAD, 6 runs (104 atoms): 1,670 to 2,508 s each on 4 vCPUs (AMD EPYC).", "r²SCAN relaxation of the glass in our DFT code, 6 runs (104 atoms): 257 to 1,081 s each on 16 vCPUs (AMD EPYC, Intel Xeon).", "levels of the glass in our DFT code, once with HSE06 and twice with dielectric-dependent PBE0, 6 runs (104 atoms): 251 to 654 s each on 16 vCPUs (AMD EPYC, Intel Xeon).", "melt and quench of the insulator on the channel with PET-MAD, 10 runs (281 atoms): 1,226 to 1,910 s each on 16 vCPUs (AMD EPYC, Intel Xeon).", "r²SCAN relaxation of the stack in our DFT code, 10 runs (371 atoms): 450 to 1,004 s each on 16 vCPUs (AMD EPYC, Intel Xeon)."]}